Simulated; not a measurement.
{"formula": "KPuCl5", "space_group": "C2/c", "property": "band gap", "method": {"name": "HSE06, without phonons or spin–orbit coupling", "program": "dft", "known_error": "We have no test on such magnets, and in our tests on four magnetic dioxides of actinides HSE06 missed the measured gap by 0.3 eV on average."}, "notes": ["The least direct gap is taken within one spin.", "Spin–orbit coupling, which is left out, splits a partly filled f shell, and may change this gap markedly.", "Coordinates of k are in the reciprocal axes of the conventional cell.", "The remaining notes are on the crystal's structure and ground state.", "A partly filled 5f shell has several states in r²SCAN, and a calculation can end in one that is up to 0.1 eV per atom above the lowest, with another gap and another ranking of the magnetic orders.", "r²SCAN puts the filled 5f levels of plutonium too high and the empty ones too low, so the real gap may be much wider than r²SCAN's, as it was by 1.5 to 2 eV in our tests of three dioxides.", "r²SCAN+rVV10 can choose the wrong magnetic order, or give one to a crystal that really has none."], "caution": "The crystal's structure or ground state is in some doubt; see the notes after the results.", "values": {"band_gap_eV": 2.52, "gap_type": "indirect, but nearly direct", "valence_top_at": "Γ", "conduction_bottom_at": "zone-boundary point k = (1, 0, 0)", "least_direct_gap_eV": 2.54, "least_direct_gap_at": "Γ", "band_gap_with_spin_orbit_eV": null}, "structure": {"cell": {"a": 11.469, "b": 7.375, "c": 10.83, "beta": 114.19}, "sites": [["K", "4e", 0, 0.4902, 0.25], ["Pu", "4a", 0, 0, 0], ["Cl", "4e", 0, 0.0425, 0.25], ["Cl", "8f", 0.1093, 0.3094, 1.0267], ["Cl", "8f", 0.2086, 0.1679, 0.6249]], "relaxed_in": "r²SCAN+rVV10", "starting_structure": "a calculated one from the Alexandria database"}, "ground_state": {"method": "r²SCAN+rVV10", "program": "dft", "energy_above_hull_meV_per_atom": 57, "band_gap_eV": 0.96, "band_gap_with_spin_orbit_eV": 0.93, "magnetic_order": "ferromagnetic", "kind_of_order_is_decided_in_this_method": false}, "notes_on_the_results": {"notes": ["Both edges belong to the majority spin.", "HSE06 with spin–orbit coupling isn't set up here for magnets. The change that the coupling makes in r²SCAN+rVV10 would leave a gap of 2.49 eV, but what it does to this partly filled shell there needn't hold in HSE06.", "The remaining notes are on the crystal's structure and ground state.", "The crystal's relaxation moved far from the starting structure.", "The ground state's moments on plutonium are the spins alone, without the orbital moments that spin–orbit coupling brings. The real moments on plutonium, and their order, may be quite different, or they may vanish.", "The magnetic order is undecided, since the lowest states are too close to rank with confidence.", "The gap depends on the order: in r²SCAN+rVV10 and on the same k-points, another state, with opposed spins and no net moment, has a gap that is 0.12 eV wider."]}, "run_times": {"this_property": ["HSE06 single point with band energies, 2 runs (14 atoms, 18 k-points, bands at 4 k-points, spin-polarised): 5.2 to 12 min each on 16 vCPUs.", "PBEsol+U single point, 2 runs (14 atoms, 9 k-points, spin-polarised): 18 to 59 s each on 4 vCPUs (Intel Xeon).", "PBEsol+U search for the lowest filling of the orbitals (14 atoms, 9 k-points, spin-polarised, light settings): 1.9 min on 4 vCPUs (Intel Xeon).", "Together these used 4.8 vCPU-hours."]}}